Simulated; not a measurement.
{"formula": "Sr3Bi4", "space_group": "Cmcm", "property": "Bader charges", "method": {"name": "r²SCAN+rVV10, with Bader's analysis of the density", "program": "our DFT code", "known_error": "In our tests on over 100 crystals, our DFT code's and VASP's mean charges of an element differed by 0.01 e in the median, and by about 0.3 e at most, in perchlorates, where our DFT code's match a calculation with all the electrons."}, "notes": ["Sites are numbered by element in the order of the structure's list, and are given only where an element's atoms differ by 0.05 e or more.", "A Bader charge is not an oxidation state: in a salt it's usually smaller, and in an alloy it also counts how the atoms share the space.", "Our own script averages the atoms' charges, and gives any maximum of the density on a bond between two like atoms of a non-metal or metalloid to those atoms.", "Electrons between the atoms, as in an electride, count as an atom's unless the density has a maximum there.", "The values leave out spin–orbit coupling."], "caution": "The crystal's structure or ground state is in some doubt; see the notes after the results.", "values": {"mean_charges_e": {"Sr": 1.37, "Bi": -1.03}, "charges_of_unlike_sites_e": {"Bi1": -0.72, "Bi2": -1.26, "Bi3": -1.07}, "mean_basin_volumes_Å3": {"Sr": 21.9, "Bi": 45.7}}, "structure": {"cell": {"a": 4.701, "b": 12.425, "c": 17.004}, "sites": [["Sr", "4c", 0, 0.0683, 0.25], ["Sr", "8f", 0, 0.3354, 0.0966], ["Bi", "4a", 0, 0, 0], ["Bi", "4c", 0, 0.7958, 0.25], ["Bi", "8f", 0, 0.3743, 0.6075]], "relaxed_in": "r²SCAN+rVV10", "starting_structure": "a calculated one from the Alexandria database"}, "ground_state": {"method": "r²SCAN+rVV10", "program": "our DFT code", "energy_above_hull_meV_per_atom": 29, "magnetic_order": "none"}, "notes_on_the_results": {"notes": ["The remaining notes are on the crystal's structure and ground state.", "Another structure of this formula, one built by analogy with a form of Sr₃As₄, in space group Fdd2, lies 6 meV per atom below the crystal.", "Spin–orbit coupling takes the ground state's density of states at the Fermi level from 0.27 to 0.35 per eV per atom."]}, "run_times": {"this_property": ["Our DFT code, r²SCAN+rVV10 single point with Bader charges (14 atoms, 192 k-points): 24 s on 16 vCPUs (AMD EPYC)."]}}